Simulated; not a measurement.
{"formula": "La2Rh4Ga3Al", "space_group": "P-4m2", "property": "Bader charges", "method": {"name": "r²SCAN, with Bader's analysis of the density", "program": "our DFT code", "known_error": "In our tests on over 100 crystals, our DFT code's and VASP's mean charges of an element differed by 0.01 e in the median, and by about 0.3 e at most, in perchlorates, where our DFT code's match a calculation with all the electrons."}, "notes": ["Sites are numbered by element in the order of the structure's list, and are given only where an element's atoms differ by 0.05 e or more.", "A Bader charge is not an oxidation state: in a salt it's usually smaller, and in an alloy it also counts how the atoms share the space.", "Our own script averages the atoms' charges, and gives any maximum of the density on a bond between two like atoms of a non-metal or metalloid to those atoms.", "Electrons between the atoms, as in an electride, count as an atom's unless the density has a maximum there."], "structure": {"cell": {"a": 4.311, "c": 10.123}, "sites": [["La", "2g", 0, 0.5, 0.2383], ["Rh", "1a", 0, 0, 0], ["Rh", "1b", 0.5, 0.5, 0], ["Rh", "2g", 0, 0.5, 0.6277], ["Ga", "1c", 0.5, 0.5, 0.5], ["Ga", "2g", 0, 0.5, 0.8779], ["Al", "1d", 0, 0, 0.5]], "relaxed_in": "r²SCAN", "starting_structure": "a calculated one from the Alexandria database"}, "values": {"mean_charges_e": {"La": 1.6, "Rh": -1.32, "Ga": 0.17, "Al": 1.54}, "charges_of_unlike_sites_e": {"Rh1": -0.85, "Rh2": -0.84, "Rh3": -1.79, "Ga1": 0.21, "Ga2": 0.15}, "mean_basin_volumes_Å3": {"La": 21.2, "Rh": 22.9, "Ga": 15.0, "Al": 9.1}}, "ground_state": {"method": "r²SCAN", "program": "our DFT code", "energy_above_hull_meV_per_atom": 44, "magnetic_order": "none"}, "run_times": {"this_property": ["Our DFT code, r²SCAN single point with Bader charges (10 atoms, 486 k-points): 57 s on 4 vCPUs (AMD EPYC)."]}}